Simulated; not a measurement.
{"formula": "MgHfZn3", "space_group": "Cmcm", "property": "orbital make-up of the electronic states", "method": {"name": "r²SCAN, with Löwdin's projections of the states", "program": "our DFT code", "known_error": "In our tests on 61 crystals, our DFT code and VASP agreed within 0.05 eV on a centre and 1 point on a share nine times in ten, but another choice of orbitals often changes a share by 10 to 60% of itself, and typically moves a centre by 0.1 eV, or by 0.3 for an early metal's d and 0.7 for a metal's p."}, "notes": ["Our DFT code projects the states on free atoms' orbitals, made orthogonal by Löwdin's method, and our own script averages over energy, so counts and shares are approximate.", "A shell's centre is the mean energy of the middle 80% of its filled states, over all its element's atoms, and its marks are the means around their 10% and 90% points. Its count includes its share of the bonds, so a formally empty shell has one too.", "In our tests against measurement (in arXiv:1505.05245 and arXiv:2007.11150), r²SCAN put the d states of Zn and Cd 1.6 to 3.2 eV too high.", "Energies are from the Fermi level, and states are counted down to −17 eV. A shell may have gaps between its marks, so its centre is a mean and needn't be a level. Weight in a distant band can pull a mark far out, and the centre too.", "Densities of states are of both spins, and are converged to about 5%, except beside narrow peaks and in dips. Those at the Fermi level are averaged over about 0.1 eV, so beside a steep edge they take in its tail.", "These states are calculated without spin–orbit coupling, which would split Hf 5d."], "caution": "Some of these results are doubtful; see the notes after them.", "structure": {"cell": {"a": 3.121, "b": 25.218, "c": 4.305}, "sites": [["Mg", "4c", 0, 0.215, 0.25], ["Hf", "4c", 0, 0.9281, 0.25], ["Zn", "4c", 0, 0.3279, 0.25], ["Zn", "4c", 0, 0.5243, 0.25], ["Zn", "4c", 0, 0.6215, 0.25]], "relaxed_in": "r²SCAN", "starting_structure": "a calculated one from the Alexandria database"}, "values": {"filled_shells": {"Hf 5d": {"electrons_per_atom": 3.8, "centre_eV": -2.08, "lower_mark_eV": -6.1, "upper_mark_eV": -0.3}, "Zn 3d": {"electrons_per_atom": 9.9, "centre_eV": -7.53, "lower_mark_eV": -8.0, "upper_mark_eV": -7.0}}, "states_at_the_fermi_level_per_eV_per_atom": 0.47, "mean_states_per_eV_per_atom_in_ranges_from_the_fermi_level": {"−1.5 to 0 eV": 0.48, "−0.3 to 0 eV": 0.46, "0 to 0.3 eV": 0.49, "0 to 1.5 eV": 0.36}, "shares_at_the_fermi_level_percent": {"Hf 5d": 52, "Zn 3d": 2, "the rest": 46}, "states_at_the_fermi_level_per_eV_per_atom_of_its_element": {"Hf 5d": 1.22, "Zn 3d": 0.014}}, "ground_state": {"method": "r²SCAN", "program": "our DFT code", "energy_above_hull_meV_per_atom": 32, "magnetic_order": "none"}, "notes_on_the_results": {"notes": ["Within 1.5 eV of the Fermi level the density of states, per eV and atom and averaged over about 0.1 eV, is highest (0.53) at −1.30 eV. It stays above half of that from −2.68 to +0.47 eV, which reaches beyond those 1.5 eV. Within 1.5 eV of the Fermi level it is lowest (0.23) at +0.60 eV.", "The rest of the states lies in shells that aren't named, such as most elements' outer s, or in no orbital, as between the atoms. At the Fermi level it is so large that the named shells are a poor description. Most metals' empty p shells aren't projected on, so their neighbours' counts and shares take in part of that weight."]}, "run_times": {"this_property": ["Our DFT code, r²SCAN single point with density of states (10 atoms, 968 k-points, 6,615-point k-mesh for the density of states): 61 s on 16 vCPUs (AMD EPYC)."]}}